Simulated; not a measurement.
{"formula": "ScNiAs", "space_group": "F-43m", "property": "piezoelectric response", "method": {"name": "r²SCAN, from the Berry phases and stresses of strained cells, the Born charges and the vibrations at Γ, at 0 K", "program": "dft", "known_error": "In our tests of r²SCAN on three crystals like wurtzite, d₃₃ was 2 to 20% from the measured one, and a soft crystal's coefficients, or those whose electrons' and atoms' parts largely cancel, can be much further off."}, "notes": ["The coefficients are the independent ones of one domain, in Voigt's notation, with x along a and y in the plane of a and b. e is for a held strain, and d for a free crystal. Both change sign in the inverted crystal."], "caution": "Some of these results are doubtful; see the notes after them.", "structure": {"cell": {"a": 5.793}, "sites": [["Sc", "4a", 0, 0, 0], ["Ni", "4c", 0.25, 0.25, 0.25], ["As", "4b", 0.5, 0.5, 0.5]], "relaxed_in": "r²SCAN", "starting_structure": "a calculated one from the Open Quantum Materials Database"}, "values": {"largest_longitudinal_e_C_per_m2": 0.45, "largest_longitudinal_d_pC_per_N": 2.9, "largest_shear_d_pC_per_N": 5.0, "size_of_hydrostatic_d_pC_per_N": 0.0, "largest_longitudinal_g_mV_m_per_N": 16.3, "largest_thickness_coupling_k2_percent": 0.5, "largest_shear_thickness_coupling_k2_percent": 1.1, "largest_clamped_film_e31f_C_per_m2": 0.41, "largest_harvesting_figure_GPa": 0.97, "e_C_per_m2": {"e14": 0.39}, "d_pC_per_N": {"d14": 5.0}, "elastic_constants_GPa": {"C11": 222, "C12": 79.9, "C44": 78.7}}, "ground_state": {"method": "r²SCAN", "program": "dft", "energy_above_hull_meV_per_atom": 7, "magnetic_order": "none"}, "notes_on_the_results": {"notes": ["The longitudinal e is largest in size along [111], at +0.45 C/m². Of that, −0.14 comes from the electrons with the atoms held, and +0.59 from the atoms' shifts, which follow the vibration at 267 cm⁻¹ (74% Sc and 17% Ni, by kinetic energy).", "A plate's most nearly longitudinal thickness vibration has a coupling k² of up to 0.5%, with the plate's normal along [111]. Along it, the static permittivity with the cell held is 19.6, and the stiffness against stretching is 232 GPa. A shear thickness vibration's k² is up to 1.1%, with the normal along [110]. Its motion is along (x, y, z) = (0.00, 0.00, 1.00), with an e of 0.39 C/m² in size and a stiffness at zero field of 78.7 GPa. The static permittivity along that normal is 19.6.", "In a film that its substrate holds in the plane, the transverse coefficient e₃₁,f, which is the charge on its faces for a stretch in the plane, is up to 0.41 C/m² in size, with the film's normal along (x, y, z) = (0.42, 0.42, 0.81). With that normal, e₃₁,f is −0.41 C/m² for a stretch along (x, y, z) = (0.71, −0.71, 0.00), against −0.11 for one across that. Of the −0.41, +0.13 comes from the electrons with the atoms held, and −0.54 from the atoms' shifts, which follow the vibration at 267 cm⁻¹ (74% Sc and 17% Ni, by kinetic energy). The harvesting figure e₃₁,f²/ε is up to 0.97 GPa, with the normal along (x, y, z) = (0.42, 0.42, 0.81), where the film's relative permittivity is 19.7.", "In size, the largest longitudinal d is 2.9 pC/N, along [111]. The largest voltage coefficient g of a plate with electrodes on its faces, which is d over the free crystal's permittivity, both along its normal, is 16.3 mV m/N, along [111]. The largest shear coefficient of any cut is 5.0 pC/N in size, with the field along [001], and the shear in the plane normal to the field. The crystal isn't polar, so an equal pressure on all sides gives no polarisation.", "A run warned that its k-mesh is coarse for the Berry phase, since the states at two neighbouring points overlap by only 0.76. So e and the figures that follow from it may be off, by an amount that we haven't tested.", "The remaining notes are on the crystal's structure and ground state.", "The crystal lies 7 meV per atom above another structure of this formula, one built by analogy with a form of ScNiP, in space group Pnma.", "At its size, the gap in r²SCAN is typically 20 to 40% too narrow, by our tests, and can be under half the real one."]}, "run_times": {"this_property": ["r²SCAN DFPT Γ-point phonons, permittivity and Born charges with their ground state (3 atoms, 432 k-points, further k-points of its own for the field's response): 21 s on 4 vCPUs (Intel Xeon).", "r²SCAN single point with Berry-phase polarisation, 3 runs (3 atoms, 8×8×8 k-mesh): 6 to 11 s each on 4 vCPUs (Intel Xeon), summing to 27 s.", "Together these used 3.2 vCPU-minutes."]}}